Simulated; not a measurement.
{"formula": "BaCu2GeSeS3", "space_group": "P1", "property": "Pockels effect", "method": {"name": "r²SCAN perturbation theory for χ⁽²⁾, the Raman tensors, the Born charges and the vibrations at Γ, in a clamped cell at 0 K and at low optical frequency", "program": "The DFT code, with our own scripts for combining those by Veithen, Gonze and Ghosez's formula", "known_error": "The error of these figures isn't known, since our tests against measurement counted no such run."}, "notes": ["Copper's filled 3d levels lie too high in r²SCAN, which often makes the gap far too narrow, so the electrons' response may be several times too large.", "The remaining notes are on the crystal's structure and ground state.", "r²SCAN puts Cu's and Ag's filled d levels too high, so such a compound's gap is typically 0.6 to 1.1 eV too narrow, and can close."], "caution": "The crystal's structure or ground state is in some doubt; see the notes after the results.", "structure": {"cell": {"a": 6.283, "b": 6.287, "c": 6.332, "alpha": 60.86, "beta": 80.69, "gamma": 61.14}, "sites": [["Ba", "1a", 0, 0, 0], ["Cu", "1a", 0.3333, 0.4901, 0.6599], ["Cu", "1a", 0.6691, 0.4962, 0.3522], ["Ge", "1a", 0.5043, 0.9819, 0.513], ["Se", "1a", 0.4884, 0.3818, 0.1643], ["S", "1a", 0.1747, 0.9377, 0.5024], ["S", "1a", 0.5076, 0.0394, 0.8345], ["S", "1a", 0.8398, 0.6135, 0.5195]], "relaxed_in": "r²SCAN", "starting_structure": "a calculated one from the Open Quantum Materials Database"}, "values": {"largest_r_pm_per_V": null, "largest_n3r_pm_per_V": null, "largest_n3r_over_the_permittivity_along_the_field_pm_per_V": null}, "ground_state": {"method": "r²SCAN", "program": "dft", "energy_above_hull_meV_per_atom": 49, "magnetic_order": "none"}, "notes_on_the_results": {"notes": ["This run failed a check, so its figures are only in these notes, as calculated, and aren't given as values. A polar vibration, at 19 cm⁻¹, is too near zero to tell whether the crystal would distort, since for such a vibration a real frequency under 20 cm⁻¹ can't be told from an imaginary one. That vibration's kinetic energy is 84% Cu. The polar vibrations' springs are so weak, above all that of the one at 19 cm⁻¹, that an error of 0.06 eV/Å² in the force constants could change the result by more than a quarter.", "The electrons' response keeps r²SCAN's own gap, which is about 0.8 eV on its k-mesh, though a mesh can miss the band edges. The cell is clamped, as above its acoustic resonances, so the part that a piezoelectric strain adds is left out.", "r in pm/V, with its electrons' and its ions' parts in brackets, and x along a and y in the plane of a and b: r₃₂ = −39.0 (−4.30, −34.7), r₃₁ = −32.3 (−1.59, −30.7), r₁₁ = +31.4 (+4.50, +26.9), r₁₂ = +29.1 (+1.56, +27.5), r₆₂ = −17.6 (−1.66, −16.0), r₆₁ = −12.0 (+1.01, −13.0), and the other independent entries are smaller.", "The largest coefficient for any polarisation of the light and direction of the field is 54.0 pm/V, for light polarised at θ = 87° from z and φ = −27° from x, and a field at θ = 82° from z and φ = 48° from x. The clamped permittivity along that field is 22.6.", "Of that coefficient, taken as positive, the electrons give +3.41 pm/V and the ions +50.6. The ions' largest part comes from the vibration at 19 cm⁻¹ (+51.6 pm/V, with its kinetic energy 84% on Cu). With the force constants stiffer by an assumed error of 0.06 eV/Å², the largest r would be about 32.5 pm/V. With them as much softer, it could change far more.", "The electrons' refractive index n at low frequency is 2.396 for light polarised at θ = 65° from z and φ = −31° from x; 2.435 at θ = 26° from z and φ = 156° from x; 2.615 at θ = 87° from z and φ = 60° from x (x lies along a, and z is normal to a and b). A field E changes the refractive index n by −n³rE/2.", "The product n³r reaches 750 pm/V, for light polarised at θ = 9° from z and φ = 85° from x, and a field at θ = 79° from z and φ = 50° from x. There n is 2.435 and r is 51.9 pm/V, of which the electrons give +4.69 pm/V and the ions +47.3. The ions' largest part comes from the vibration at 19 cm⁻¹ (+48.2 pm/V, with its kinetic energy 84% on Cu). With the force constants stiffer by an assumed error of 0.06 eV/Å², the r in the largest n³r would be about 31.8 pm/V. With them as much softer, it could change far more.", "The ratio of n³r to the clamped permittivity along the field reaches 34.8 pm/V, for light polarised at θ = 10° from z and φ = 83° from x, and a field at θ = 68° from z and φ = 84° from x. There n is 2.437, the clamped permittivity is 17.8, and r is 42.9 pm/V, of which the electrons give +5.02 pm/V and the ions +37.8. The ions' largest part comes from the vibration at 19 cm⁻¹ (+38.4 pm/V, with its kinetic energy 84% on Cu). With the force constants stiffer by an assumed error of 0.06 eV/Å², the r in the largest n³r over the permittivity would be about 26.8 pm/V. With them as much softer, it could change far more.", "The remaining notes are on the crystal's structure and ground state.", "In a separate calculation of its elastic constants at 0 K, a strain lowered the structure's energy, so it came out mechanically unstable. These values are for it undistorted."]}, "run_times": {"this_property": ["r²SCAN DFPT Raman tensors and χ⁽²⁾ with their ground state (8 atoms, 4×4×4 k-mesh, 8×8×8 k-mesh for the density and further k-points of its own for the field's response): 6.5 min on 16 vCPUs (AMD EPYC).", "r²SCAN DFPT Γ-point phonons, permittivity and Born charges with their ground state (8 atoms, 6×6×6 k-mesh, further k-points of its own for the field's response): 2.3 min on 16 vCPUs (AMD EPYC).", "r²SCAN DFPT Γ-point phonons with their ground state (8 atoms, 960 k-points): 3.4 min on 16 vCPUs (AMD EPYC).", "Together these used 3.2 vCPU-hours."]}}